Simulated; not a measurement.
{"formula": "C12H24Br8Fe2N24Zn", "space_group": "P-3", "property": "orbital make-up of the electronic states", "method": {"name": "r²SCAN+rVV10, with Löwdin's projections of the states", "program": "our DFT code", "known_error": "In our tests on 61 crystals, our DFT code and VASP agreed within 0.05 eV on a centre and 1 point on a share nine times in ten, but another choice of orbitals often changes a share by 10 to 60% of itself, and typically moves a centre by 0.1 eV, or by 0.3 for an early metal's d and 0.7 for a metal's p."}, "notes": ["Our DFT code projects the states on free atoms' orbitals, made orthogonal by Löwdin's method, and our own script averages over energy, so counts and shares are approximate.", "A shell's centre is the mean energy of the middle 80% of its filled states, over all its element's atoms, and its marks are the means around their 10% and 90% points. Its count includes its share of the bonds, so a formally empty shell has one too.", "In our tests against measurement (in arXiv:1505.05245 and arXiv:2007.11150), r²SCAN put the d states of Zn and Cd 1.6 to 3.2 eV too high.", "Energies are from the valence-band top, and states are counted down to −12 eV, or −17 for Zn 3d. A shell may have gaps between its marks, so its centre is a mean and needn't be a level. Weight in a distant band can pull a mark far out, and the centre too.", "The shares of the highest filled and the lowest empty state are means over any states that are degenerate with them. Those within 0.3 eV can differ, since a flatter band nearby can outweigh that state.", "The rest of the states lies in shells that aren't named, such as most elements' outer s, or in no orbital, as between the atoms. Most metals' empty p shells aren't projected on, so their neighbours' counts and shares take in part of that weight.", "These states are calculated without spin–orbit coupling, which would split Br 4p.", "The remaining notes are on the crystal's structure and ground state.", "Without a U, the gap in r²SCAN+rVV10 of a compound with moments on an open d shell can be several times too narrow.", "r²SCAN+rVV10 can choose the wrong magnetic order, or give one to a crystal that really has none."], "caution": "Some of these results are doubtful; see the notes after them.", "values": {"filled_shells": {"Zn 3d": {"electrons_per_atom": 10.0, "centre_eV": -4.26, "lower_mark_eV": -5.3, "upper_mark_eV": -2.0}, "Fe 3d": {"electrons_per_atom": 6.0, "centre_eV": -3.54, "lower_mark_eV": -4.3, "upper_mark_eV": -0.8}, "C 2p": {"electrons_per_atom": 2.9, "centre_eV": -5.39, "lower_mark_eV": -9.6, "upper_mark_eV": -1.9}, "N 2p": {"electrons_per_atom": 3.2, "centre_eV": -4.6, "lower_mark_eV": -10.8, "upper_mark_eV": -1.5}, "H 1s": {"electrons_per_atom": 0.7, "centre_eV": -5.62, "lower_mark_eV": -9.3, "upper_mark_eV": -2.9}, "Br 4p": {"electrons_per_atom": 5.5, "centre_eV": -1.17, "lower_mark_eV": -2.9, "upper_mark_eV": -0.2}}, "shares_within_0.3_eV_of_the_valence_band_top_percent": {"Br 4p": 87, "Fe 3d": 10, "N 2p": 1, "C 2p": 1, "the rest": 1}, "shares_within_0.3_eV_of_the_conduction_band_bottom_percent": {"Fe 3d": 82, "Br 4p": 16, "the rest": 1}, "shares_of_the_highest_filled_state_percent": {"Br 4p": 87, "Fe 3d": 12, "the rest": 1}, "shares_of_the_lowest_empty_state_percent": {"Fe 3d": 83, "Br 4p": 15, "the rest": 1}}, "structure": {"cell": {"a": 12.753, "c": 6.699}, "sites": [["Zn", "1a", 0, 0, 0], ["Fe", "2d", "1/3", "2/3", 0.045], ["C", "6g", 0.0012, 0.3849, 0.4143], ["C", "6g", 0.0295, 0.7949, 0.7864], ["N", "6g", 0.0333, 0.2996, 0.3329], ["N", "6g", 0.0371, 0.1544, 0.1795], ["N", "6g", 0.0785, 0.8582, 0.2809], ["N", "6g", 0.1401, 0.3079, 0.3736], ["H", "6g", 0.0001, 0.3787, 0.5764], ["H", "6g", 0.0688, 0.4753, 0.3654], ["H", "6g", 0.0881, 0.6387, 0.6408], ["H", "6g", 0.1193, 0.8235, 0.8415], ["Br", "2d", "1/3", "2/3", 0.3935], ["Br", "6g", 0.1587, 0.4942, 0.9265]], "relaxed_in": "r²SCAN+rVV10", "starting_structure": "a measured one from the Crystallography Open Database"}, "ground_state": {"method": "r²SCAN+rVV10", "program": "our DFT code", "energy_above_hull_meV_per_atom": 289, "magnetic_order": "antiferromagnetic"}, "notes_on_the_results": {"notes": ["What a shell has below the lowest energy that is counted, as in the 2s bands of N, O and F, is left out, so its count can be short. That limit may run through a band here, so the marks and centres of N 2p may depend on it.", "The remaining notes are on the crystal's structure and ground state.", "Its volume ends 6% smaller than in the measured structure from which it began. The calculation leaves out thermal and zero-point expansion."]}, "run_times": {"this_property": ["Our DFT code, r²SCAN+rVV10 single point with density of states (71 atoms, 36 k-points, 225-point k-mesh for the density of states, spin-polarised): 9.9 min on 16 vCPUs (Intel Xeon)."]}}